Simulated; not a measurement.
{"formula": "KAgNpBr6", "space_group": "P-31c", "property": "Mössbauer parameters", "of": {"nucleus": "237Np"}, "method": {"name": "r²SCAN", "program": "dft", "known_error": "In our tests its isomer shifts missed 6 measured ones by 6 mm/s on average, of a range of 92."}, "notes": ["The parameters are for atoms at rest. They are calculated with harder PAW data than usual. Velocities are for the γ ray of 59.54 keV. They are calculated without the U, on the structure and in the magnetic order that r²SCAN+U gave. The coupling is eQVzz, for the ground level's tabulated quadrupole moment Q of +3886 mb (Stone, IAEA, INDC(NDS)-0833, 2021).", "The isomer shift is against NpAl₂, from the density at the nucleus by a straight line that is fitted to the measured shifts of 6 sites. So few sites, of which only one is in a metal, make the known error itself unsure. The one of Np(VI) was missed by 16 mm/s when it was left out of the fit. We haven't compared this nucleus's calculated couplings with measured ones.", "Spin–orbit coupling is left out, which can move the gradients at and beside Np. In our tests it moved some heavy elements' by next to nothing, and Bi's in Bi₂Se₃ by over half.", "The gradients are those of the magnetic state, whose order, uneven filling of the orbitals or slight distortion can give a site a gradient or an asymmetry that the structure's symmetry forbids.", "The remaining notes are on the crystal's structure and ground state.", "The ground state's moments on neptunium are the spins alone, without the orbital moments that spin–orbit coupling brings. The real moments on neptunium, and their order, may be quite different, or they may vanish.", "r²SCAN+U can choose the wrong magnetic order, or give one to a crystal that really has none."], "caution": "The crystal's structure or ground state is in some doubt; see the notes after the results.", "structure": {"cell": {"a": 7.223, "c": 14.547}, "sites": [["K", "2b", 0, 0, 0], ["Ag", "2c", "1/3", "2/3", 0.25], ["Np", "2d", "2/3", "1/3", 0.25], ["Br", "12i", 0.0113, 0.3647, 0.6382]], "relaxed_in": "r²SCAN+U (U = 1 eV on Np)", "starting_structure": "a calculated one from the Alexandria database"}, "values": {"sites": {"Np": {"isomer_shift_mm_per_s": -2, "quadrupole_coupling_mm_per_s": null}}}, "ground_state": {"method": "r²SCAN+U", "program": "dft", "energy_above_hull_meV_per_atom": 11, "magnetic_order": "ferromagnetic", "kind_of_order_is_decided_in_this_method": false}, "notes_on_the_results": {"notes": ["At Np the calculation gives a quadrupole coupling eQVzz of −8.54 mm/s, from Vzz = −4.37 along c and η = 0, with Vzz in 10²¹ V/m².", "No quadrupole coupling is given as a value, since the f shell may be partly filled, and this calculation can't be relied on for which of its orbitals are filled.", "No hyperfine field is given, since at Np it usually comes mostly from the 5f electrons' orbital moment, which needs spin–orbit coupling.", "The remaining notes are on the crystal's structure and ground state.", "The magnetic order is undecided, since the lowest states are too close to rank with confidence. The spins lie 7.2 Å or more apart and hardly couple, so they would be paramagnetic at all but the lowest temperatures.", "The gap depends on the order: in r²SCAN+U and on the same k-points, another state, with opposed spins and no net moment, has a gap that is 0.05 eV wider.", "The electrons with a U may settle in several states, and this is the lowest that a search found in this cell."]}, "run_times": {"this_property": ["r²SCAN single point (18 atoms, 32 k-points, spin-polarised): 84 s on 4 vCPUs (Intel Xeon).", "r²SCAN single point (18 atoms, 75 k-points, spin-polarised): 45 s on 16 vCPUs (Intel Xeon).", "r²SCAN single point with electric field gradients (18 atoms, 75 k-points, spin-polarised, 800 eV cutoff): 3.0 min on 16 vCPUs (Intel Xeon).", "Together these used 65 vCPU-minutes."]}}